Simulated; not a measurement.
{"step": "Cu(dmap)2* → Cu(dmap)* + dmap*", "abbreviations": {"dmap": "1-dimethylamino-2-propoxide, C5H12NO"}, "face": "θ-CuAl₂(101)", "about": "Part of a network of reactions for the thermal atomic layer deposition of CuAl2 on itself. The slab was cut from the crystal at rev-vdW-DF2's lattice (a = 6.044, c = 4.870 Å), and is 6.3 Å thick, with its lowest 42% of atoms held and Al and Cu outermost. In rev-vdW-DF2 its surface energy is 20% above that of the lowest face that was tried, (001), at chemical potentials midway between those of the film's equilibria with its two neighbouring solids. In rev-vdW-DF2's tests of this slab with Cl, CO and an adatom, a finer k-mesh than the energies' moved an energy of adsorption by up to 0.03 eV (2.5%), a wider cell (where the site was the same) by 0.01 eV (1.1%), and more held layers by 0.11 eV (10.4%), where the percentages are of those energies' mean size. By rev-vdW-DF2's static energies this ending would take up more Al even at the film's Al-poor limit, so a lone fragment here binds to a face that would probably be partly covered. The film is taken to be this form of the crystal, though it may grow in another, or be amorphous.", "method": "Plane-wave PAW DFT in our DFT code. rev-vdW-DF2 made the structures and vibrations, from starts that learned potentials proposed, and r²SCAN+rVV10, optB88-vdW and RPBE are single points on those structures. optB88-vdW is close kin to rev-vdW-DF2, so their agreement shows little, and RPBE has no dispersion, so it binds large fragments too weakly. A star marks what is adsorbed. Each fragment is alone in its cell on a clean face, where a film that grows is crowded and rough. Energies are electronic, with no zero-point energy unless they say so. The slab is Al64Cu32, with its lowest 40 atoms held, in a cell of 1.88 nm² by 25 Å, with a dipole correction. Its k-mesh is 2×2 shifted for structures and 2×2 shifted for energies, which are extrapolated from a Gaussian smearing of 0.2 eV. Each energy had a search for lower electronic states. rev-vdW-DF2's also tested for a magnet, and the other methods have spin only where it found one. Wavenumbers are with the slab held still, so by the reduced mass the stretch of a bond to one of its atoms is too low, by up to about half where that atom is much the lighter. Reactants and products are each at their lowest found, and apart, from runs that aren't among those timed here. For a metal complex that any cycle doses, a whole silane, H2, O2, O3 and N2O, that is only among the forms in which it lands from the gas. Free molecules and solids were relaxed in rev-vdW-DF2 too, in cells and meshes of their own, and each method has one cutoff for them and the slab. Atoms count as bonded within 1.22 times the sum of their covalent radii plus 0.1 Å, and hollows of different stacking aren't told apart.", "search": "The learned potential PET-MAD began 32 scans, and refined the lowest, which it also tried at 24 other places. Another learned potential climbed from 32 copies of the lowest tops. DFT tried 3 of the lowest paths, and a lower one may exist. Moves between sites and conformers are taken to be faster than the step. One calculator jumped between all these structures, which is the likely cause of any warning on its trajectory's energy.", "known_errors": ["Against 15 barriers of small molecules on Ru, Rh, Ir and NiAl, derived from measurements (three are those of functionals that match molecular beams, one of them RPBE), the mean absolute error was 0.41 eV (46% of the mean size) in rev-vdW-DF2, 0.50 (55%) in r²SCAN+rVV10, 0.35 (39%) in optB88-vdW and 0.16 (18%) in RPBE. On average rev-vdW-DF2 put the 7 from the gas 0.56 eV (77%) too low, the 5 splittings on the surface 0.29 eV (31%) too low and the 3 recombinations 0.28 eV (22%) too high. In rev-vdW-DF2, 29 differences between them of over 0.2 eV (0.87 on average) were 58% off, and 86% had the right sign. So rev-vdW-DF2 missed our pass mark (0.2 eV and 25%, with differences under 50% off and 85% right in sign). RPBE met it. Trends between faces are barely tested. No measured case had a halogen, a precursor or a large ligand, or was on Mo or a silicide.", "In all 26 whole reactions that were checked against tabulated enthalpies (of metal halides, carbonyls and RuO₄), all four methods put the way from the gaseous precursor to the film too far uphill, by a mean 1.6 to 1.9 eV a molecule (47% to 57% of the mean size). Their spread doesn't show this error, and how it's shared among the steps is unknown.", "A random 162 steps were searched again on PET-MAD alone, about three times as hard and from another seed. In rev-vdW-DF2 its top was over 0.1 eV lower (about 14% of a typical barrier) in 24, and that much higher in 11. Only 10 of the lower ones were converged saddles that lead to the products, and those were at most 0.5 eV lower.", "As a test of the program alone, VASP made r²SCAN+rVV10 single points on the same structures for 1099 steps of smaller fragments without spin. Its barriers differed from our DFT code's by a mean 0.004 eV (0.6% of their mean size), and by at most 0.03."], "outcome": "The top is a saddle that was converged on DFT's forces, with a negative curvature along its mode. DFT relaxations from its two sides gave the structures before and after it. Those could stop at 0.05 eV/Å, so either may be a shelf and no true minimum. DFT also followed that first stretch, and its top lies 0.17 eV lower in rev-vdW-DF2, though that is no converged saddle.", "top_above_the_reactants_eV": {"rev-vdW-DF2": 0.22, "r²SCAN+rVV10": 0.17, "optB88-vdW": 0.21, "RPBE": 0.31, "range": "0.14 eV, 62% of their mean size (0.05 eV without RPBE)"}, "top_above_the_free_molecule_eV": {"rev-vdW-DF2": -3.9, "r²SCAN+rVV10": -4.1, "optB88-vdW": -4.15, "RPBE": -2.04, "range": "2.11 eV, 59% of their mean size (0.25 eV without RPBE)", "signs": "agree"}, "reaction_energy_eV": {"rev-vdW-DF2": -1.47, "r²SCAN+rVV10": -1.61, "optB88-vdW": -1.38, "RPBE": -1.08, "range": "0.53 eV, 38% of their mean size (0.23 eV without RPBE)", "signs": "agree"}, "rates": {"about": "By transition-state theory, at kT/h over the highest in free energy of the top and the two sides, with no tunnelling, diffusion or count of equivalent paths. Where two fragments meet, a constant is per site, and is to be multiplied by both coverages. The adsorbate's atoms vibrate harmonically on a rigid slab, with imaginary modes and those under 50 cm⁻¹ raised to that, which understates the entropy of what is loosely bound.", "°C": [200, 300, 400], "forward": {"rev-vdW-DF2_zero_point_change_to_the_top_eV": -0.01, "rev-vdW-DF2_prefactor_over_the_top_at_300_°C_per_s": "1.3e+12", "log10_rate_constant_per_s": {"rev-vdW-DF2": [9.9, 10.3, 10.6], "r²SCAN+rVV10": [10.4, 10.7, 10.9], "optB88-vdW": [9.9, 10.3, 10.6], "RPBE": [8.9, 9.5, 9.9], "range": [1.5, 1.2, 1.0], "range_without_RPBE": [0.5, 0.4, 0.3]}}, "backward": {"rev-vdW-DF2_zero_point_change_to_the_top_eV": -0.05, "rev-vdW-DF2_prefactor_over_the_top_at_300_°C_per_s": "1.9e+13", "log10_rate_constant_per_s": {"rev-vdW-DF2": [-4.2, -1.1, 1.1], "r²SCAN+rVV10": [-5.2, -1.9, 0.4], "optB88-vdW": [-3.2, -0.3, 1.8], "RPBE": [-1.0, 1.5, 3.3], "range": [4.2, 3.4, 2.9], "range_without_RPBE": [2.0, 1.6, 1.4]}}, "from_the_gas": {"about": "Of an ideal gas that is trapped at every collision, and then either leaves or takes this step, on 15 sites a nm².", "collisions_per_site_and_s_at_10_Pa": [4900.0, 4500.0, 4100.0], "log10_chance_per_collision": {"rev-vdW-DF2": [0.0, 0.0, 0.0], "r²SCAN+rVV10": [0.0, 0.0, 0.0], "optB88-vdW": [0.0, 0.0, 0.0], "RPBE": [0.0, 0.0, 0.0], "range": [0.0, 0.0, 0.0], "range_without_RPBE": [0.0, 0.0, 0.0]}}}, "in_rev-vdW-DF2": {"apart": {"Cu(dmap)2*": "Cu to 2 Al and 1 Cu; O to 1 Al; O to 1 Al and 1 Cu", "Cu(dmap)*": "Cu to 5 Al and 1 Cu; O to 1 Al and 1 Cu", "dmap*": "O to 2 Al; N to 1 Al"}, "along_the_path": {"before": {"eV_against_the_top_on_the_structures_mesh": -0.17, "parting_Cu1–N12_Å": 2.2, "bonded": "Cu to 2 Al and 1 Cu; O to 1 Al and 1 Cu; O to 1 Al"}, "top": {"eV_against_the_top_on_the_structures_mesh": 0.0, "parting_Cu1–N12_Å": 2.89, "bonded": "Cu to 1 Al and 1 Cu; O to 1 Al and 1 Cu; O to 1 Al"}, "after": {"eV_against_the_top_on_the_structures_mesh": -0.88, "parting_Cu1–N12_Å": 6.38, "bonded": "Cu to 4 Al and 1 Cu; O to 1 Al and 1 Cu; O to 1 Al"}}, "at_the_top": {"bonds_to_the_slab_Å": {"Cu1–Cu(s)": [2.3], "Cu1–Al(s)": [2.62], "O8–Al(s)": [1.79], "O8–Cu(s)": [2.14], "O27–Al(s)": [1.78]}, "own_bonds_Å": {"C2–C6": 1.52, "C6–O8": 1.44, "C6–C9": 1.53, "C9–N12": 1.47, "N12–C13": 1.47, "N12–C17": 1.47, "C21–C25": 1.52, "C25–O27": 1.43, "C25–C28": 1.53, "Cu1–N31": 2.08, "C28–N31": 1.48, "N31–C32": 1.48, "N31–C36": 1.48}, "bader_charge_e": -1.42, "bader_charges_e": {"Cu1": 0.2, "C2": 0.01, "C6": 0.5, "O8": -1.32, "C9": 0.32, "N12": -0.94, "C13": 0.3, "C17": 0.33, "C21": 0.02, "C25": 0.52, "O27": -1.33, "C28": 0.3, "N31": -0.94, "C32": 0.29, "C36": 0.31}, "work_function_eV": {"clean": 4.58, "with_it": 3.41}, "d_band_centre_of_the_bonded_atoms_when_clean_eV": -3.3, "largest_move_of_a_slab_atom_Å": 0.33, "wavenumbers_cm-1": "37i 32 42 51 56 71 78 90 96 120 127 145 153 164 169 183 185 219 222 234 236 258 274 282 286 305 310 336 350 378 410 426 449 459 470 508 513 569 579 823 826 856 865 891 905 917 933 993 1007 1010 1012 1036 1050 1070 1078 1082 1090 1113 1117 1147 1154 1155 1172 1225 1235 1255 1262 1281 1299 1332 1333 1343 1347 1355 1356 1378 1381 1404 1406 1418 1422 1423 1427 1428 1430 1433 1436 1439 1441 1444 1448 1452 1460 2821 2842 2845 2852 2859 2868 2882 2889 2930 2933 2960 2968 2975 2988 2992 3000 3002 3004 3004 3014 3016 3025 3045 3063", "structure_Å": "Cu1 0.00 0.00 1.73; C2 -0.60 -4.43 2.91; H3 -1.08 -4.38 3.89; H4 0.11 -5.27 2.90; H5 -1.38 -4.64 2.16; C6 0.10 -3.12 2.59; H7 -0.64 -2.29 2.59; O8 0.69 -3.17 1.27; C9 1.16 -2.78 3.64; H10 1.93 -3.59 3.66; H11 0.65 -2.80 4.62; N12 1.79 -1.46 3.46; C13 2.99 -1.54 2.62; H14 3.37 -0.53 2.41; H15 3.80 -2.12 3.12; H16 2.77 -2.03 1.67; C17 2.20 -0.91 4.75; H18 2.95 -1.56 5.26; H19 1.34 -0.80 5.43; H20 2.66 0.08 4.60; C21 1.45 3.78 3.44; H22 2.34 3.14 3.56; H23 1.71 4.60 2.76; H24 1.20 4.22 4.42; C25 0.29 2.98 2.88; H26 -0.56 3.67 2.70; O27 0.67 2.35 1.65; C28 -0.14 1.90 3.87; H29 0.75 1.36 4.23; H30 -0.63 2.38 4.74; N31 -1.06 0.88 3.29; C32 -2.28 1.52 2.77; H33 -2.78 2.12 3.56; H34 -2.04 2.18 1.92; H35 -2.97 0.74 2.41; C36 -1.45 -0.09 4.32; H37 -1.97 0.42 5.16; H38 -0.56 -0.59 4.72; H39 -2.12 -0.84 3.89; Cu(s) 0.11 0.37 -0.54; Al(s) 0.59 -1.89 0.02; Cu(s) 0.61 -4.64 -0.27; Al(s) 0.42 3.02 0.02"}}, "notes": ["Whatever has over nine atoms other than H is in a wider cell than the rest. Each energy is taken against its own cell's clean slab."], "doubts": ["Some of these results are doubtful; see the notes after them."], "notes_on_the_results": {"doubts": ["On PET-MAD the molecule broke as it landed in 27 of 112 tries, so it probably also has a faster way to split than this one."]}, "run_times": ["a search for a fragment's poses with the learned potential PET-MAD (135 atoms): 2,232 s on 16 vCPUs (Intel Xeon).", "a search for a step's saddles with the learned potential PET-MAD (135 atoms): 1,316 s on 16 vCPUs (Intel Xeon).", "rev-vdW-DF2 search for a saddle and its ends in our DFT code, with the learned potential PET-MAD choosing the steps, 2 runs (135 atoms): 788 to 1,854 s each on 16 vCPUs (AMD EPYC, Intel Xeon).", "rev-vdW-DF2 relaxation of a slab in our DFT code (96 atoms): 142 s on 16 vCPUs (Intel Xeon).", "rev-vdW-DF2 single point on a slab in our DFT code, with a search for lower electronic states, 3 runs (96 to 135 atoms): 40 to 514 s each on 16 vCPUs (Intel Xeon).", "r²SCAN+rVV10 single point on a slab in our DFT code, with a search for lower electronic states, 2 runs (96 to 135 atoms): 136 to 139 s each on 16 vCPUs (AMD EPYC, Intel Xeon).", "optB88-vdW single point on a slab in our DFT code, with a search for lower electronic states, 2 runs (96 to 135 atoms): 31 to 156 s each on 16 vCPUs (AMD EPYC, Intel Xeon).", "RPBE single point on a slab in our DFT code, with a search for lower electronic states, 2 runs (96 to 135 atoms): 27 to 65 s each on 16 vCPUs (AMD EPYC).", "searches for saddles and their ends with a learned potential, and not DFT (135 atoms): 16 s on one shared H100.", "rev-vdW-DF2 force constants of an adsorbate by finite differences in our DFT code, 7 runs (135 atoms): 934 to 1,869 s each on 16 vCPUs (AMD EPYC, Intel Xeon)."]}